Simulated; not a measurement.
{"formula": "Ti5Os4Be", "space_group": "P4/mmm", "property": "Mössbauer parameters", "of": {"nucleus": "189Os"}, "method": {"name": "r²SCAN", "program": "dft", "known_error": "These runs use's own PAW data, which differ from the ground state's."}, "notes": ["The parameters are for atoms at rest. Velocities are for the γ ray of 36.2 keV. The coupling is eQVzz, for the ground level's tabulated quadrupole moment Q of +860 mb (Stone, IAEA, INDC(NDS)-0833, 2021). A site's number counts its element's sites in the structure's order.", "The isomer shift is against a source of ¹⁸⁹Ir, from the density at the nucleus by a straight line that is fitted to the measured shifts of 5 sites. So few sites, none of them in an alloy, make the known error itself unsure, and three of them are complex ions, which we calculated in salts of our own choice. We haven't compared this nucleus's calculated couplings with measured ones.", "Spin–orbit coupling is left out, which can move the gradients at and beside Os. In our tests it moved some heavy elements' by next to nothing, and Bi's in Bi₂Se₃ by over half."], "values": {"sites": {"Os1": {"isomer_shift_mm_per_s": -1.11, "quadrupole_coupling_mm_per_s": 1.03, "Vzz_1e21_V_per_m2": 1.45, "asymmetry": 0, "Vzz_axis": "along c"}, "Os2": {"isomer_shift_mm_per_s": -1.31, "quadrupole_coupling_mm_per_s": -0.43, "Vzz_1e21_V_per_m2": -0.61, "asymmetry": 0, "Vzz_axis": "along c (towards a neighbouring Be)"}}, "mean_isomer_shift_mm_per_s": -1.21}, "structure": {"cell": {"a": 3.073, "c": 15.088}, "sites": [["Ti", "1a", 0, 0, 0], ["Ti", "2g", 0, 0, 0.2041], ["Ti", "2g", 0, 0, 0.4071], ["Os", "2h", 0.5, 0.5, 0.1025], ["Os", "2h", 0.5, 0.5, 0.3079], ["Be", "1d", 0.5, 0.5, 0.5]], "relaxed_in": "r²SCAN", "starting_structure": "a calculated one from the Alexandria database"}, "ground_state": {"method": "r²SCAN", "program": "dft", "energy_above_hull_meV_per_atom": 13, "magnetic_order": "none"}, "notes_on_the_results": {"notes": ["At Os2, a coarser mesh of k-points changes the quadrupole coupling by 0.02 mm/s.", "By Löwdin's projections in the DFT code, Os1's d orbitals hold 7.09 electrons, and dxy + dx²−y² − (dxz + dyz)/2 − dz² is −0.01, with z along the axis of Vzz; Os2's d orbitals hold 7.04 electrons, and dxy + dx²−y² − (dxz + dyz)/2 − dz² is +0.02, with z along the axis of Vzz. These counts move charge from anions to cations, so they compare only between sites with like neighbours, and to about 0.03 electron. A positive imbalance makes Vzz more positive, but uneven p orbitals, which aren't counted, often outweigh it."]}, "run_times": {"this_property": ["r²SCAN single point with electric field gradients (10 atoms, 2,888 k-points): 3.9 min on 4 vCPUs (Intel Xeon).", "r²SCAN single point with electric field gradients on a coarser k-mesh as a check (10 atoms, 1,350 k-points): 44 s on 4 vCPUs (Intel Xeon).", "r²SCAN single point (10 atoms, 676 k-points): 34 s on 4 vCPUs (Intel Xeon).", "Together these used 21 vCPU-minutes."]}}